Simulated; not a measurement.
{"material": "amorphous SiO₂/largely crystalline HfO₂ with an oxide layer of 75% Zr and 25% Lu", "family": "dipole layers between amorphous silica and largely crystalline hafnia", "design": {"dopant": "Zr", "codopant": "Lu", "share": 25}, "added_cations_1e14_per_cm2": {"Lu": 1.81, "Zr": 5.44}, "method": "Learned potentials made this structure. NEP89 quenched the two films, and PET-MAD relaxed them, and then, with every mass set to 25 u, melted the middle of the stack at 5000 K, held it at 3200 K for 4.5 ps, cooled it to 1400 K in 9 ps and then to 100 K, and relaxed it. r²SCAN at 500 eV (PAW, Γ point, dipole correction) then relaxed it for up to 12 steps, towards 0.12 eV/Å. Atoms tagged 0 stayed where the potentials put them, and those tagged 2 moved as one body. The undoped stacks' and crystalline oxides' values were calculated beforehand in the DFT code, with the same PAW files. A threshold shift is the vacuum step of a blank, which is the same stack with a layer of HfO₂, less this stack's.", "check_against_measurements": "This method missed its check: for six elements, differences between mean shifts were 0.32 V off, where 0.25 was allowed and predicting no change gives 0.44. That supports a large change's direction, and not its size. The other quantities are unchecked. No measured shift was compared for Lu. No measured shift was compared for Zr.", "limits": "There is no silicon channel, gate metal or fixed charge, and the layer was put at the interface by hand. The potentials have no explicit long-range electrostatics. PET-MAD's energies favour large dipoles more than r²SCAN's do, so it probably exaggerates differences between layers. The slab's free faces can set its gap. The melt's height is fixed by an assumed volume for each oxide, which the added thickness mostly repeats.", "note": "This is one small glass. Its step scatters from glass to glass by 0.6 to 1.2 V, depending on the layer, so only the mean of many is a prediction. A state's shares are as the DFT code divides it among the atoms, and another division would give other shares.", "zero_of_the_shifts": "The blank only adds HfO₂ to HfO₂, which should shift nothing, yet its vacuum step lies 0.26 ± 0.05 V from that of the stack with no layer, for an unknown cause. So the zero of these shifts is unsure by about that much, and those from the blank were mostly more negative than the measured ones. This layer's mean shift is negative from the blank and positive from the stack with no layer, so the calculation doesn't show which way it moves a threshold.", "threshold_shift_of_all_cells_V": {"mean": -0.093, "standard_error": 0.061, "cells": 127, "mean_from_the_stack_with_no_layer": 0.165}, "r2SCAN": {"vacuum_step_hafnia_less_silica_eV": -2.124, "slab_gap_eV": 4.26, "highest_filled_state_shares": {"O": 0.92, "Si": 0.04, "Hf": 0.0, "Zr": 0.0, "Lu": 0.04}, "lowest_empty_state_shares": {"O": 0.39, "Si": 0.0, "Hf": 0.61, "Zr": 0.01, "Lu": 0.0}, "threshold_shift_V": 0.953, "largest_force_left_eV_per_angstrom": 0.097, "dopants": {"Lu": {"effective_coordination_number": 4.55, "oxygen_bond_angstrom": 2.161, "share_of_its_oxygens_on_Si": 0.6, "share_of_its_oxygens_on_Hf": 0.2}, "Zr": {"effective_coordination_number": 5.36, "oxygen_bond_angstrom": 2.088, "share_of_its_oxygens_on_Si": 0.17, "share_of_its_oxygens_on_Hf": 0.65}}, "Si_O_Si_bridges": 44, "oxygens_on_one_Si": 8, "O_O_bonds": 0}, "structure_from_the_learned_potentials": {"cell_angstrom": [10.5, 10.5, 29.0], "elements": "O O O O O Si Si O O O O O O O Si O O Si O O O Si Si Si Si O O Si O O O Si O Si O O O O O O O Si O O O Si O Si O O Si Si O O Si O Si O O Si Si O O O Si O Si O O Si O Si Hf Hf Hf Hf Hf O O O O Hf O O Hf O Hf Hf Hf O O O O Hf O Hf O O O O O O O O O O O O O O O Hf Hf O Hf O Hf O O O Hf O Hf O O O O Hf O Hf O Hf Hf Hf O O O O O O O O O Hf O Zr O O O O Zr O O O Zr O O O O O O Lu Lu Zr Zr O Zr", "tags": "11101111001111100001111010001011000001101101100001000001001011000110000121212121212221212211122211122221221121121221221211112211111121221221221111111111111111111111111", "positions_angstrom": [[0.451, 7.695, 12.453], [2.018, 7.365, 10.269], [2.392, 4.405, 9.923], [6.349, 4.383, 5.711], [7.325, 10.107, 11.608], [1.336, 6.645, 11.585], [2.916, 3.109, 10.814], [2.514, 6.353, 12.661], [3.03, 7.819, 6.064], [0.044, 4.913, 8.442], [0.101, 0.404, 9.679], [8.559, 5.647, 10.229], [5.536, 5.322, 14.792], [6.3, 4.946, 11.456], [1.224, 0.504, 10.816], [4.617, 9.996, 6.232], [5.6, 1.878, 5.718], [1.66, 4.864, 8.498], [2.139, 3.711, 7.466], [9.977, 7.458, 15.215], [7.27, 7.533, 11.394], [6.979, 3.418, 11.568], [2.421, 8.713, 9.397], [7.954, 4.515, 5.976], [7.061, 6.118, 10.616], [3.749, 8.804, 8.412], [10.024, 2.492, 7.397], [2.183, 3.877, 5.845], [6.675, 2.803, 10.021], [4.959, 3.397, 7.791], [1.734, 2.027, 10.875], [9.492, 4.535, 10.938], [3.728, 3.622, 5.415], [8.817, 10.15, 6.112], [9.662, 0.844, 5.38], [1.021, 2.878, 5.25], [1.15, 9.013, 8.41], [6.506, 2.43, 12.715], [6.335, 6.426, 9.199], [2.187, 6.271, 7.903], [8.909, 4.106, 15.092], [3.222, 2.258, 13.795], [5.723, 0.973, 8.19], [6.88, 8.972, 9.216], [2.45, 9.958, 10.462], [6.803, 7.678, 8.262], [1.872, 5.429, 5.436], [10.202, 9.527, 8.894], [5.679, 7.827, 7.093], [4.245, 1.052, 13.55], [5.149, 3.364, 6.163], [10.038, 2.383, 5.769], [9.385, 9.998, 7.613], [8.171, 4.303, 7.591], [5.798, 0.552, 6.608], [4.164, 2.399, 10.056], [9.48, 3.697, 8.339], [8.848, 3.365, 5.229], [0.538, 0.121, 12.219], [4.233, 8.568, 6.898], [7.737, 8.929, 10.623], [9.537, 3.265, 9.884], [7.244, 10.468, 6.228], [8.555, 5.945, 5.459], [9.135, 7.288, 6.178], [3.269, 3.391, 12.446], [5.427, 2.39, 9.019], [8.223, 7.359, 7.537], [0.26, 7.228, 6.356], [1.817, 6.752, 6.391], [8.934, 8.699, 5.377], [0.696, 0.47, 13.783], [0.906, 1.368, 23.334], [4.905, 4.816, 19.546], [3.5, 3.118, 22.25], [0.013, 8.449, 19.616], [8.749, 6.618, 22.226], [3.738, 3.186, 20.199], [2.384, 4.867, 21.954], [6.198, 6.521, 19.676], [7.629, 4.869, 21.942], [2.147, 3.11, 17.53], [4.871, 3.122, 23.723], [7.313, 10.113, 23.76], [6.165, 1.367, 23.346], [9.125, 10.208, 19.979], [3.501, 6.62, 22.247], [6.974, 4.625, 15.81], [8.747, 10.118, 22.225], [2.058, 3.116, 23.771], [7.4, 2.701, 16.471], [8.904, 4.808, 18.14], [6.357, 4.778, 17.821], [6.166, 4.868, 23.343], [10.116, 3.118, 23.701], [0.91, 4.866, 23.336], [3.742, 10.006, 16.53], [1.182, 1.155, 17.731], [0.366, 5.301, 11.357], [4.911, 1.374, 21.764], [4.911, 8.368, 21.763], [7.314, 6.618, 23.757], [2.056, 6.619, 23.763], [3.906, 10.116, 19.837], [7.63, 8.368, 21.939], [10.158, 1.372, 21.745], [6.664, 8.225, 17.189], [9.075, 3.118, 20.11], [10.158, 8.372, 21.746], [6.53, 1.173, 18.551], [4.105, 7.777, 17.92], [6.167, 8.366, 23.341], [7.739, 6.613, 18.378], [7.314, 3.119, 23.759], [0.91, 8.369, 23.334], [6.64, 9.289, 19.608], [3.499, 10.121, 22.246], [4.87, 10.121, 23.718], [8.979, 6.574, 20.058], [2.055, 10.119, 23.767], [2.551, 10.258, 18.131], [9.108, 1.545, 18.066], [4.869, 1.557, 19.649], [3.414, 4.768, 18.056], [10.117, 6.619, 23.701], [4.87, 6.62, 23.723], [1.056, 3.23, 19.282], [5.069, 8.235, 19.674], [1.036, 6.651, 19.945], [2.425, 6.612, 18.442], [9.068, 8.271, 18.133], [10.34, 4.92, 19.609], [8.747, 3.119, 22.226], [0.017, 1.4, 19.564], [2.382, 1.371, 21.951], [10.158, 4.867, 21.748], [1.211, 9.666, 14.584], [2.385, 8.372, 21.953], [4.908, 4.873, 21.764], [1.136, 10.194, 19.836], [10.114, 10.124, 23.7], [7.629, 1.368, 21.948], [6.396, 9.06, 14.653], [7.883, 10.142, 18.326], [3.586, 1.712, 18.1], [1.326, 7.687, 14.236], [8.409, 10.24, 16.333], [8.535, 3.817, 12.036], [3.674, 6.53, 20.117], [8.039, 6.307, 16.273], [7.61, 3.041, 18.553], [9.277, 8.749, 10.003], [0.865, 5.455, 17.752], [1.392, 5.681, 15.017], [9.347, 2.149, 15.924], [0.466, 3.281, 16.366], [3.344, 3.26, 15.094], [1.499, 8.42, 18.069], [3.403, 7.446, 15.016], [1.706, 1.714, 13.91], [6.175, 3.238, 19.919], [3.499, 5.252, 14.197], [6.188, 0.431, 13.137], [4.769, 8.492, 15.984], [10.213, 5.419, 15.993], [9.779, 1.027, 14.382], [8.086, 8.439, 15.649]]}, "structure_after_r2SCAN": {"cell_angstrom": [10.5, 10.5, 29.0], "elements": "O O O O O Si Si O O O O O O O Si O O Si O O O Si Si Si Si O O Si O O O Si O Si O O O O O O O Si O O O Si O Si O O Si Si O O Si O Si O O Si Si O O O Si O Si O O Si O Si Hf Hf Hf Hf Hf O O O O Hf O O Hf O Hf Hf Hf O O O O Hf O Hf O O O O O O O O O O O O O O O Hf Hf O Hf O Hf O O O Hf O Hf O O O O Hf O Hf O Hf Hf Hf O O O O O O O O O Hf O Zr O O O O Zr O O O Zr O O O O O O Lu Lu Zr Zr O Zr", "tags": "11101111001111100001111010001011000001101101100001000001001011000110000121212121212221212211122211122221221121121221221211112211111121221221221111111111111111111111111", "positions_angstrom": [[0.36, 7.72, 12.296], [2.001, 7.385, 10.193], [2.414, 4.436, 9.912], [6.349, 4.383, 5.711], [7.342, 10.177, 11.541], [1.274, 6.671, 11.465], [2.92, 3.136, 10.778], [2.478, 6.439, 12.507], [3.03, 7.819, 6.064], [0.044, 4.913, 8.442], [0.12, 0.435, 9.613], [8.557, 5.67, 10.217], [5.386, 5.436, 14.494], [6.302, 4.988, 11.445], [1.257, 0.527, 10.726], [4.617, 9.996, 6.232], [5.6, 1.878, 5.718], [1.66, 4.864, 8.498], [2.139, 3.711, 7.466], [9.881, 7.561, 14.977], [7.286, 7.576, 11.384], [6.965, 3.464, 11.535], [2.427, 8.732, 9.366], [7.954, 4.515, 5.976], [7.066, 6.159, 10.612], [3.749, 8.804, 8.412], [10.024, 2.492, 7.397], [2.183, 3.877, 5.845], [6.675, 2.823, 10.007], [4.959, 3.397, 7.791], [1.744, 2.052, 10.836], [9.477, 4.538, 10.906], [3.728, 3.622, 5.415], [8.817, 10.15, 6.112], [9.662, 0.844, 5.38], [1.021, 2.878, 5.25], [1.15, 9.013, 8.41], [6.464, 2.529, 12.718], [6.322, 6.444, 9.206], [2.187, 6.271, 7.903], [8.77, 4.215, 14.738], [3.133, 2.303, 13.722], [5.723, 0.973, 8.19], [6.884, 8.987, 9.196], [2.499, 10.001, 10.394], [6.803, 7.678, 8.262], [1.872, 5.429, 5.436], [10.202, 9.527, 8.894], [5.679, 7.827, 7.093], [4.193, 1.136, 13.514], [5.149, 3.364, 6.163], [10.038, 2.383, 5.769], [9.385, 9.998, 7.613], [8.171, 4.303, 7.591], [5.798, 0.552, 6.608], [4.182, 2.412, 10.066], [9.48, 3.697, 8.339], [8.848, 3.365, 5.229], [0.599, 0.058, 12.108], [4.233, 8.568, 6.898], [7.744, 8.964, 10.594], [9.532, 3.257, 9.876], [7.244, 10.468, 6.228], [8.555, 5.945, 5.459], [9.135, 7.288, 6.178], [3.225, 3.447, 12.42], [5.431, 2.394, 9.007], [8.223, 7.359, 7.537], [0.26, 7.228, 6.356], [1.817, 6.752, 6.391], [8.934, 8.699, 5.377], [0.627, 0.507, 13.644], [0.799, 1.513, 22.917], [4.792, 4.961, 19.133], [3.393, 3.263, 21.832], [-0.092, 8.591, 19.192], [8.642, 6.763, 21.809], [3.628, 3.33, 19.785], [2.277, 5.012, 21.536], [6.088, 6.671, 19.296], [7.522, 5.014, 21.524], [2.074, 3.23, 17.047], [4.764, 3.267, 23.306], [7.206, 10.257, 23.342], [6.058, 1.512, 22.928], [9.022, 10.341, 19.578], [3.394, 6.765, 21.829], [6.855, 4.728, 15.437], [8.64, 10.263, 21.808], [1.95, 3.261, 23.353], [7.24, 2.811, 16.103], [8.812, 4.942, 17.713], [6.26, 4.92, 17.457], [6.059, 5.013, 22.926], [10.008, 3.263, 23.284], [0.803, 5.01, 22.919], [3.714, 10.104, 16.207], [1.074, 1.301, 17.3], [0.361, 5.286, 11.308], [4.803, 1.519, 21.347], [4.804, 8.513, 21.345], [7.207, 6.763, 23.34], [1.949, 6.763, 23.346], [3.779, 10.248, 19.434], [7.523, 8.512, 21.521], [10.05, 1.516, 21.327], [6.573, 8.363, 16.88], [8.954, 3.27, 19.703], [10.051, 8.517, 21.329], [6.422, 1.338, 18.17], [4.032, 7.84, 17.541], [6.06, 8.51, 22.924], [7.614, 6.74, 17.999], [7.207, 3.264, 23.342], [0.802, 8.514, 22.916], [6.509, 9.488, 19.253], [3.392, 10.266, 21.828], [4.763, 10.266, 23.3], [8.87, 6.72, 19.639], [1.948, 10.264, 23.35], [2.43, 10.408, 17.717], [8.992, 1.687, 17.68], [4.75, 1.693, 19.242], [3.304, 4.906, 17.648], [10.009, 6.764, 23.283], [4.763, 6.765, 23.305], [0.942, 3.367, 18.889], [4.969, 8.387, 19.274], [0.929, 6.804, 19.559], [2.315, 6.745, 18.047], [8.954, 8.416, 17.704], [10.252, 5.046, 19.198], [8.64, 3.264, 21.809], [-0.072, 1.569, 19.142], [2.275, 1.515, 21.534], [10.051, 5.011, 21.331], [1.103, 9.753, 14.54], [2.278, 8.517, 21.536], [4.801, 5.018, 21.346], [1.026, 10.346, 19.409], [10.007, 10.269, 23.282], [7.522, 1.512, 21.531], [6.312, 9.129, 14.363], [7.758, 10.305, 17.961], [3.466, 1.834, 17.713], [1.243, 7.785, 14.066], [8.248, 10.418, 15.958], [8.52, 3.825, 11.999], [3.56, 6.674, 19.717], [7.884, 6.431, 15.889], [7.489, 3.185, 18.172], [9.287, 8.769, 10.01], [0.75, 5.595, 17.402], [1.277, 5.776, 14.79], [9.189, 2.256, 15.555], [0.285, 3.406, 16.037], [3.153, 3.3, 15.059], [1.399, 8.553, 17.665], [3.276, 7.518, 14.793], [1.624, 1.763, 13.791], [6.055, 3.383, 19.527], [3.344, 5.329, 14.034], [6.161, 0.496, 13.054], [4.7, 8.568, 15.667], [10.042, 5.498, 15.691], [9.666, 1.094, 14.054], [8.049, 8.558, 15.357]]}, "run_times": ["melt and quench of 2 cells with the learned potential PET-MAD, 64 runs (167 atoms): 2,313 to 8,141 s each on 4 vCPUs (AMD EPYC, Intel Xeon).", "r²SCAN relaxation, 128 runs (167 atoms): 123 to 738 s each on 16 vCPUs (AMD EPYC, Intel Xeon).", "HSE06 single point, 4 runs (167 atoms): 659 to 696 s each on 16 vCPUs (AMD EPYC)."]}